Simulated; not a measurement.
{"property": "XPS core-level shifts at a defect", "host": "rutile TiO₂", "formula": "TiO2", "space_group": "P4_2/mnm", "defect": "Pd on a site of Ti", "symbol": "Pd_Ti(0)", "charge": 0, "series": ["Core-level shifts of the host's atoms around a guest on a site of Ti in rutile TiO₂"], "method": "Every value is calculated by DFT, and not measured, in the plane-wave PAW program VASP 6.6.1. The cell has 144 sites, on a lattice from r²SCAN in our DFT code, with one mean-value k-point, a cutoff of 410 eV and the PAW files O, Pd and Ti_sv. The start is the lowest state of this charge in an earlier search of many sites, shapes and spins, in r²SCAN and HSE06. Its relaxation is in the meta-GGA r²SCAN, as a closed shell. That state's bonds, charges and core levels are used to choose at most three atoms, within 5.5 Å of the defect. On that structure, r²SCAN, the screened hybrid HSE06 and the GGA PBEsol give each one's binding energy as the difference of two total energies (ΔSCF), without and with a whole core hole. Its electron leaves the cell, the valence electrons relax, and the atoms and the other core electrons are held. The hole has no spin, and there is no spin–orbit coupling. Such an energy holds a constant of the PAW file, so only its shift is given, from a reference in the same supercell. Our own code aligns each cell with the perfect one by its far atoms' core levels, and takes out the potential of a charged defect's images, as Kumagai and Oba's point charges (Phys. Rev. B 89, 195205) in the crystal's calculated static permittivity. Bader charges are from critic2, with the smooth valence density summed in the whole density's basins, so they can differ from all-electron ones. The warm-ups start from neutral atoms' density, which in a charged cell draws a harmless warning from VASP's mixer (BRMIX).", "definitions": "A positive shift is to a higher binding energy. It's that between two peaks of one sample, with one Fermi level, in the limit of few defects. A defect that moves the Fermi level also moves all the peaks together, which isn't counted. A charged defect's own potential is counted, with no screening by free carriers or by a nearby defect of the other sign. The initial-state part is from the Kohn–Sham core level in the ground state, and the screening part is the rest, which is negative where the electrons screen the hole better than at the reference. The final state is the one that an SCF with a closed shell reached, and there are no satellites, widths or intensities. Few atoms lie beside a dilute defect, so a shift doesn't show that its peak could be seen. A small v is a vacancy.", "lab_check": "This method missed its lab check, whose mark was a mean miss of 25%. On 36 shifts of a host's atom with one or two known bonds changed, r²SCAN's mean miss was 0.63 eV, or 56% of the measured shifts' mean size (59% in HSE06 and 52% in PBEsol). Of the 34 that were measured at 0.3 eV or more, it gave 33 the right sign and 1 almost no shift, but it gave the smaller shift of Si–H in silicon the wrong sign. All are lines of O, C, Si, Ge or As, so no metal's line was checked, and none was measured at a lone defect in a bulk crystal. They are of the same bond at a surface, at an interface or in a film, where its strain, screening and charge differ. Our shift was too large in 13 of the 14 where our defect was charged (mostly O–H), and too small in 15 of the 22 where it was neutral. On 6 shifts between two forms of a guest, mostly in heavily doped or implanted samples, r²SCAN's mean miss was 2.55 eV (89%), with every sign right. Most of that miss is from two shifts in SiO₂ between forms of opposite charge, which it made about 2.5 times too large.", "known_error": "In our tests in r²SCAN, a cell about twice as large moved 35 shifts at 16 charged defects by a mean 0.02 eV (1.5% of their mean size) and at most 0.08, and 12 shifts at 6 neutral ones by a mean 0.04 eV (6%) and at most 0.15, at a deep defect in silicon. A cutoff of 600 eV with harder PAW files for the light elements moved 20 shifts by a mean 0.01 eV (0.7%). Like atoms' core levels in the perfect cells differ by up to 0.04 eV, and mostly by under 0.01, so a shift of under 0.1 eV means little. Searching 47 defects again, with three times the random moves, found a state that was over 0.1 eV lower at 5 of their 154 stable charges (3%), all in oxides.", "notes": ["Pd's own line isn't given, as this defect is the reference for Pd's other forms in this crystal."], "lines": [{"line": "O 1s", "atom": "O4", "which": "the O whose bonds the defect changes most, or one of several such, which is on or near a site of its own, 2.0 Å from the nearest part of the defect", "neighbours_in_r²SCAN": "2 Ti at 1.94 to 1.97 Å and 1 Pd at 1.99 Å", "Bader_charge_in_r²SCAN_e": -1.03, "against": "the line of O in the perfect crystal", "shift_eV": {"r²SCAN": 0.16, "HSE06": 0.14, "PBEsol": 0.21}, "agreement_between_methods": "The three methods agree on the sign. They span 0.07 eV, or 41% of their mean size.", "parts_in_r²SCAN_eV": {"initial_state": 0.39, "screening": -0.23}, "alignment_and_images_included_in_r²SCAN_eV": 0.01, "reference_sites_in_r²SCAN": [{"neighbours": "3 Ti at 1.95 to 1.98 Å", "Bader_charge_e": -1.17}]}, {"line": "Ti 2p", "atom": "Ti18", "which": "of the Ti at and around the defect, the one with the largest initial-state shift, which is on or near a site of its own, 3.6 Å from the nearest part of the defect", "neighbours_in_r²SCAN": "6 O at 1.94 to 1.98 Å", "Bader_charge_in_r²SCAN_e": 2.33, "against": "the line of Ti in the perfect crystal", "shift_eV": {"r²SCAN": -0.05, "HSE06": -0.05, "PBEsol": -0.05}, "agreement_between_methods": "The three methods agree that it's within 0.1 eV of zero. They span 0.00 eV.", "parts_in_r²SCAN_eV": {"initial_state": -0.06, "screening": 0.01}, "alignment_and_images_included_in_r²SCAN_eV": 0.01, "reference_sites_in_r²SCAN": [{"neighbours": "6 O at 1.95 to 1.98 Å", "Bader_charge_e": 2.34}]}], "structure_in_r²SCAN": {"shape": "One Pd lies on a 6-fold site of Ti, with 6 O at 1.97 to 1.99 Å.", "largest_force_eV_per_Å": 0.04, "triplet_above_the_closed_shell_at_this_structure_and_k_point_eV": 1.63, "nearest_and_most_shifted_atoms": {"columns": "atom, x, y and z (Å from the defect's middle), Bader charge (e), and initial-state shift (eV; O 1s and Ti 2p) from its own site in the perfect crystal, or for one of the defect's own atoms from its reference", "rows": ["Pd1 0.000 0.000 0.000 +1.51 –", "O2 1.397 1.396 -0.001 -1.04 +0.38", "O3 -1.397 -1.396 0.000 -1.04 +0.38", "O4 -0.911 0.911 1.521 -1.03 +0.39", "O5 0.912 -0.911 1.521 -1.03 +0.39", "O6 0.910 -0.911 -1.522 -1.03 +0.39", "O7 -0.912 0.912 -1.520 -1.03 +0.39", "Ti8 0.001 0.010 -2.959 +2.34 -0.05", "Ti9 -0.003 -0.007 2.963 +2.34 -0.05", "O10 1.396 -3.191 0.000 -1.17 -0.02", "O11 3.191 -1.396 0.000 -1.17 -0.02", "O12 -1.396 3.192 0.000 -1.17 -0.02", "O13 -3.192 1.397 0.000 -1.17 -0.02", "O14 1.401 1.401 2.961 -1.17 -0.03", "O15 -1.401 -1.400 -2.961 -1.17 -0.04", "O16 -1.402 -1.402 2.961 -1.17 -0.04", "Ti17 2.301 -2.306 -1.460 +2.33 -0.06", "Ti18 -2.306 2.314 -1.468 +2.33 -0.06"]}, "primitive_cell_Å": ["0.0000 0.0000 2.9532", "4.5962 0.0000 0.0000", "0.0000 4.5962 0.0000"], "supercell_matrix": [[3, 0, 2], [-3, 2, 0], [-3, 0, 2]], "nearest_image_Å": 12.8}, "run_times": ["r²SCAN relaxation in VASP, with core levels and a triplet's single point (144 atoms): 721 s on 16 vCPUs (AMD EPYC).", "r²SCAN relaxation of the perfect cell in VASP, with core levels and Bader charges (144 atoms): 364 s on 16 vCPUs (AMD EPYC).", "r²SCAN single point in VASP, and its Bader charges in critic2, 2 runs (144 atoms): 256 to 325 s each on 16 vCPUs (AMD EPYC).", "r²SCAN single points without a core hole and with each, in VASP, from a semilocal warm-up, 3 runs (144 atoms): 408 to 1,626 s each on 16 vCPUs (AMD EPYC, Intel Xeon).", "HSE06 single point without a core hole, in VASP, from a semilocal warm-up, 2 runs (144 atoms): 1,657 to 2,175 s each on 16 vCPUs (AMD EPYC).", "HSE06 single point with a core hole, in VASP, from a semilocal warm-up, 4 runs (144 atoms): 2,443 to 3,528 s each on 16 vCPUs (AMD EPYC).", "PBEsol single points without a core hole and with each, in VASP, from a semilocal warm-up, 3 runs (144 atoms): 265 to 798 s each on 16 vCPUs (AMD EPYC, Intel Xeon).", "PBEsol single point without a core hole, in VASP, from a semilocal warm-up (144 atoms): 177 s on 16 vCPUs (AMD EPYC)."]}